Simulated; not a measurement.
{"formula": "Y5Pd2In4", "space_group": "Pbam", "property": "dilute substitutional solute", "of": {"solute": "Sn"}, "method": {"name": "r²SCAN supercell, relaxed in a fixed cell and corrected for its strain", "program": "dft", "known_error": "In pure non-magnetic metals, plain r²SCAN missed 22 measured heats of solution by 0.13 eV on average and up to 0.5, 32 changes of volume by 0.6 Å³ and up to 3.8, with transition metals' the worst, and 18 bindings with a vacancy by 0.07 eV and up to 0.2, and all three heats at saturation were 0.3 to 0.7 eV too high; no compound was checked."}, "notes": ["One atom of Sn took the place of one of In or Pd or Y in a supercell of 88 atoms that repeats every 10.9 Å, and the atoms were relaxed in the fixed cell. Each of six unlike sites was calculated.", "An element's sites are numbered in the order in which the structure lists them."], "structure": {"cell": {"a": 8.063, "b": 18.204, "c": 3.655}, "sites": [["Y", "2a", 0, 0, 0], ["Y", "4g", 0.117, 0.4171, 0], ["Y", "4g", 0.241, 0.2193, 0], ["Pd", "4h", 0.0248, 0.3044, 0.5], ["In", "4h", 0.0786, 0.8497, 0.5], ["In", "4h", 0.2096, 0.5688, 0.5]], "relaxed_in": "r²SCAN", "starting_structure": "a calculated one from the Materials Project"}, "values": {"replaces": "In", "site": ["In", "4h", 0.2096, 0.5688, 0.5], "heat_of_solution_from_its_element_eV": -1.27, "chemical_potential_of_the_replaced_atom_for_that_heat_from_its_element_eV": -1.03, "heat_of_solution_at_saturation_eV": 0.28, "change_of_volume_Å3_per_solute_atom": 0.1}, "ground_state": {"method": "r²SCAN", "program": "dft", "energy_above_hull_meV_per_atom": 0, "magnetic_order": "none"}, "notes_on_the_results": {"notes": ["Its heat of solution on In2 is −1.27 eV, counted from grey Sn (space group Fd-3m), so dissolving it gives off heat. That is for the growth of the host that favours the solute most, with a chemical potential, counted from the element at 0 K, of −1.03 eV for In, in equilibrium with solid Y₁₁Pd₄In₉ (structure by analogy) and solid YPd from the Materials Project. The heat would be −1.24 eV on In1, −0.38 eV on Pd, 0.25 eV on Y2, 0.37 eV on Y1 and 1.06 eV on Y3, in the growth that favours each. So those differences needn't be site preferences. The Sn prefers the site of In2 to that of Pd by 0.89 eV where the host is grown poorest in In or Pd, and the site of In2 to that of Pd by 0.73 eV where it is poorest in Y. At saturation the heat on In2 is 0.28 eV, with chemical potentials, counted from the elements at 0 K, of −1.23 eV for Sn and −0.71 eV for In, in equilibrium with solid Y₁₁Pd₄In₉ (structure by analogy), solid Y₅Sn₃ from the Materials Project and solid YPdIn from the Materials Project. That heat depends on how stable solid Y₁₁Pd₄In₉ really is, for which only a predicted structure was used. The higher the heat at saturation, the less dissolves. r²SCAN puts grey tin about 0.1 eV too low beside the metal, which raises a heat that is counted from it.", "With the Sn on In2, relaxing moves the nearest atoms: 1 Pd by 0.01 Å outwards; 8 Y by 0.01 Å inwards on average; 1 In by 0.08 Å outwards. The Sn ends 0.05 Å off the site, and as nearest neighbours has 1 Pd at 3.00 Å, 8 Y at 3.20 to 3.36 Å and 1 In at 3.45 Å. By the cell's stress and the host's bulk modulus, each atom of Sn would hardly change the crystal's volume, by 0.1 Å³. The Sn has next to no moment.", "On In1 the Sn would change the volume by −0.3 Å³, and has 2 Pd at 2.92 to 3.26 Å, 8 Y at 3.27 to 3.41 Å and 1 In at 3.41 Å. On Pd it would change the volume by +12.7 Å³, and has 3 In at 3.01 to 3.46 Å, 6 Y at 3.03 to 3.09 Å and 2 Pd at 3.61 Å. On Y2 it would change the volume by −3.3 Å³, and has 2 Pd at 2.73 Å, 5 Y at 3.14 to 3.53 Å and 6 In at 3.26 to 3.68 Å. On Y1 it would change the volume by −3.3 Å³, and has 4 Y at 3.21 to 3.50 Å and 8 In at 3.24 to 3.43 Å.", "No site between the atoms was calculated. Each cell was relaxed again after the Sn had been pushed 0.3 Å off its place, so that no symmetry could hold it. That gained no more than 0.02 eV. A lower form may still have been missed. Zero-point motion and the entropy of vibrations are left out."]}, "run_times": {"this_property": ["Choice of a supercell: 2 s on 16 vCPUs (Intel Xeon).", "r²SCAN single point, 15 runs: from 26 s (22 atoms, 288 k-points) to 69 min (88 atoms, 72 k-points, spin-polarised) on 16 vCPUs, summing to 3.3 h.", "r²SCAN relaxation in a fixed cell, 21 runs (88 atoms, 8 k-points): from 40 s (4 steps) to 7.3 min (spin-polarised, 5 steps) on 16 vCPUs, summing to 50 min.", "Together these used 66 vCPU-hours.", "Its runs, timed or not, include those on the perfect crystal, but not any shared ones behind its elements' energies and its competing phases."]}}